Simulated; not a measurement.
{"formula": "LaEu2B2N4", "space_group": "Immm", "property": "band gap", "method": {"name": "HSE06, without phonons or spin–orbit coupling", "program": "dft", "known_error": "In our tests HSE06 left no gap in two magnets that are measured to have one of about 1 eV or more."}, "notes": ["The calculation keeps the crystal's symmetry, so it could miss a gap that needs orbitals or charges to order, or atoms to pair.", "The remaining notes are on the crystal's structure and ground state.", "r²SCAN can make the volume of a compound of divalent Eu 5% too small.", "r²SCAN can choose the wrong magnetic order in a metal."], "caution": "The crystal's structure or ground state is in some doubt; see the notes after the results.", "structure": {"cell": {"a": 3.594, "b": 6.323, "c": 10.835}, "sites": [["La", "2a", 0, 0, 0], ["Eu", "4j", 0.5, 0, 0.2992], ["B", "4h", 0, 0.154, 0.5], ["N", "8l", 0, 0.253, 0.3813]], "relaxed_in": "r²SCAN", "starting_structure": "a calculated one, made by putting other elements into a structure from the Materials Project or the Crystallography Open Database and relaxing it with the learned potential PET-OMat"}, "values": {"band_gap_eV": 0.0}, "ground_state": {"method": "r²SCAN", "program": "dft", "energy_above_hull_meV_per_atom": 27, "band_gap_eV": 0.0, "magnetic_order": "antiferromagnetic"}, "notes_on_the_results": {"notes": ["The remaining notes are on the crystal's structure and ground state.", "r²SCAN puts europium's filled 4f states too high, which often closes a gap. In that functional the crystal's electrons nearly fill whole bands, so the real one may well be a semiconductor."]}, "run_times": {"this_property": ["HSE06 single point with band energies, 2 runs (18 atoms, 64 k-points, bands at 5 k-points, spin-polarised): 24 to 25 min each on 16 vCPUs (Intel Xeon).", "PBEsol+U single point (18 atoms, 18 k-points, spin-polarised): 23 s on 4 vCPUs (Intel Xeon).", "PBEsol+U search for the lowest filling of the orbitals (18 atoms, 18 k-points, spin-polarised, light settings): 35 s on 4 vCPUs (Intel Xeon).", "PBEsol+U single point (18 atoms, 18 k-points, spin-polarised): 10 s on 4 vCPUs (Intel Xeon).", "Together these used 13 vCPU-hours."]}}